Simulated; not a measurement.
{"formula": "SrPtF6", "space_group": "R-3m", "property": "elastic stiffness", "method": {"name": "r²SCAN, from the stresses under strains of about 1% with the atoms relaxed, at 0 K", "program": "dft", "known_error": "In our tests of r²SCAN on semiconductors and insulators without moments, the bulk modulus was typically 6% from the measured one (167 crystals), and the shear modulus 4%, mostly too high (57)."}, "notes": ["The constants are the independent ones, in Voigt's notation, with x along a and y in the plane of a and b.", "The first three moduli are a polycrystal's, as Hill's means of Reuss's and Voigt's bounds, and they give the sound speeds and the Debye temperature. The hydrostatic bulk modulus is a single crystal's, in the limit of zero pressure. The minimum conductivity is Cahill's estimate of what vibrations alone would carry in the same solid fully disordered, at high temperature, and isn't the crystal's.", "An elastically stable crystal can still have unstable vibrations.", "The values leave out spin–orbit coupling.", "The remaining notes are on the crystal's structure and ground state.", "In our tests on compounds of Rh, Ir, Pd, Pt or Au with oxygen or a halogen, the gap in r²SCAN was typically 30 to 50% narrower than HSE06's, which may itself be too wide.", "With spin–orbit coupling a gap in r²SCAN is usually too narrow, so it needn't be nearer the real one than the gap without."], "caution": "The crystal's structure or ground state is in some doubt; see the notes after the results.", "values": {"bulk_modulus_GPa": 66.2, "shear_modulus_GPa": 24.6, "young_modulus_GPa": 65.6, "poisson_ratio": 0.33, "elastically_stable": true, "elastic_constants_GPa": {"C11": 83.8, "C12": 54.8, "C13": 44.6, "C33": 154, "C44": 30.9, "C14": -1.7}, "density_g_per_cm3": 6.19, "hydrostatic_bulk_modulus_GPa": 64.7, "bulk_modulus_bounds_GPa": [64.7, 67.7], "shear_modulus_bounds_GPa": [22.0, 27.1], "universal_anisotropy_index": 1.2, "bulk_over_shear_modulus": 2.7, "young_moduli_along_x_y_z_GPa": [45.9, 45.9, 125], "linear_compressibilities_along_x_y_z_per_TPa": [6.3, 6.3, 2.86], "longitudinal_sound_speed_km_per_s": 4.0, "transverse_sound_speed_km_per_s": 1.99, "mean_sound_speed_km_per_s": 2.23, "debye_temperature_K": 281, "minimum_lattice_thermal_conductivity_W_per_m_K": 0.79}, "structure": {"cell": {"a": 7.232, "c": 7.043}, "sites": [["Sr", "3a", 0, 0, 0], ["Pt", "3b", 0, 0, 0.5], ["F", "18h", 0.119, 0.881, 0.6764]], "relaxed_in": "r²SCAN", "starting_structure": "a calculated one from the Alexandria database"}, "ground_state": {"method": "r²SCAN", "program": "dft", "energy_above_hull_meV_per_atom": 9, "magnetic_order": "none"}, "notes_on_the_results": {"notes": ["The remaining notes are on the crystal's structure and ground state.", "The crystal lies 9 meV per atom above another structure of this formula, one from our own calculations in space group R-3."]}, "run_times": {"this_property": ["r²SCAN relaxation in a fixed cell for the elastic constants, 4 runs (8 atoms, 160 k-points, 3 steps): 13 to 14 s each on 4 vCPUs (AMD EPYC), summing to 55 s."]}}